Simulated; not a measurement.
{"formula": "PbAc2S4", "space_group": "I-42d", "property": "refractive index and optical absorption", "method": {"name": "r²SCAN with spin–orbit coupling, by independent particles, with the shift that would give HSE06's gap without the coupling, and without excitons, local fields or phonons", "program": "dft", "known_error": "In our tests it missed 15 measured gaps of compounds of Tl, Pb or Bi by 0.4 eV on average, mostly too low, and eight refractive indices were 4% too high."}, "notes": ["Each transition is smeared by 0.1 eV, which limits how well an onset is placed.", "The remaining notes are on the crystal's structure and ground state.", "The gap in r²SCAN+rVV10 is typically 20 to 30% too narrow, by our tests.", "With spin–orbit coupling a gap in r²SCAN+rVV10 is usually too narrow, so it needn't be nearer the real one than the gap without."], "structure": {"cell": {"a": 8.988, "c": 8.978}, "sites": [["Pb", "4a", 0, 0, 0], ["Ac", "8d", 0.3642, 0.25, 0.125], ["S", "16e", 0.0745, 0.1754, 0.3037]], "relaxed_in": "r²SCAN+rVV10", "starting_structure": "a calculated one from the Alexandria database"}, "values": {"refractive_index_at_long_wavelengths": 2.76, "electronic_permittivity": 7.6, "refractive_index_at_589_nm": 3.0, "refractive_index_at_589_nm_by_polarisation": {"across c": 3.03, "along c": 2.95}, "birefringence_at_long_wavelengths": 0.051, "birefringence_at_589_nm": 0.084, "abbe_number": 8.0, "onset_of_direct_absorption_at_1_per_μm_eV": 2.85, "onset_above_band_gap_eV": 0.25, "onset_of_direct_absorption_at_10_per_μm_eV": 3.08, "direct_absorption_at_589_nm_per_μm": 0, "efficiency_of_an_ideal_solar_cell_0.5_μm_thick_by_direct_absorption_percent": 6.1}, "ground_state": {"method": "r²SCAN+rVV10", "program": "dft", "energy_above_hull_meV_per_atom": 0, "magnetic_order": "none"}, "notes_on_the_results": {"notes": ["Every transition is moved up by 0.43 eV, which without the coupling would make the least direct gap 3.16 eV, as in HSE06. The coupling narrows r²SCAN's least direct gap by 0.39 eV, to 2.33 eV, which the shift makes 2.77 eV. It narrows r²SCAN's band gap by 0.34 eV, and the same change turns the 2.94 eV in HSE06 into 2.60 eV.", "Some polarisation reaches 1 per μm at 2.83 eV, and at 2.94 eV all of them do, a spread of 0.11 eV. By axis, it is first reached at 2.83 eV across c and 2.94 eV along c.", "Up to 10 eV, the mean ε₂, smoothed by 0.1 eV, has a peak of 12 at 5.1 eV.", "Sunlight (AM1.5G) offers 5.0 mA/cm² above the band gap of 2.60 eV, of which a film 500 nm thick on a mirror, with no reflection at its front, absorbs 2.9 by direct transitions. With only the radiative loss of a perfect absorber with that gap, a film's efficiency would be 6.1%.", "Without the coupling, by the same functional and shift, absorption would reach 1 per μm at 3.21 eV, which is 0.27 eV above its band gap of 2.94 eV; the spread between polarisations would be 0.24 eV; the index at 589 nm would be 2.91; the Abbe number would be 11.3; a film's efficiency would be 2.4%."]}, "run_times": {"this_property": ["r²SCAN single point, 2 runs (14 atoms): 18 s (3×3×3 k-mesh) and 21 s (5×5×5 k-mesh) on 4 vCPUs.", "r²SCAN single point with band energies, 2 runs (14 atoms, 3×3×3 k-mesh): 54 s (bands at 21 k-points) and 78 s (bands at 39 k-points) on 4 vCPUs (Intel Xeon).", "HSE06 single point with band energies (14 atoms, 3×3×3 k-mesh, bands at 6 k-points): 26 s on 32 vCPUs (AMD EPYC).", "r²SCAN+SOC single point with band energies (14 atoms, 3×3×3 k-mesh, with a search for the band edges over many further k-points): 2.6 min on 16 vCPUs (AMD EPYC).", "r²SCAN+SOC single point with independent-particle optics (14 atoms, 45 k-points, 2,880-point k-mesh for the optics, 228 empty bands): 65 min on 32 vCPUs (Intel Xeon).", "r²SCAN single point with independent-particle optics (14 atoms, 45 k-points, 2,880-point k-mesh for the optics, 114 empty bands): 6.8 min on 16 vCPUs (Intel Xeon).", "r²SCAN single point with independent-particle optics (14 atoms, 4×4×4 k-mesh, 114 empty bands, k·p interpolation between the k-points): 5.2 min on 4 vCPUs (AMD EPYC).", "Together these used 38 vCPU-hours."]}}